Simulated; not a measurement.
{"material": "amorphous Zr₇₀Y₂₁Hf₉ oxide", "nominal_atomic_percent": {"Hf": 3.11, "O": 65.46, "Y": 7.25, "Zr": 24.18}, "how_its_cells_were_made": "The learned potential PET-MAD-S 1.6 cooled 6 melts of about 100 atoms (starting temperature 3700 to 4200 K) at 82 to 260 K/ps, with its pressure corrected to DFT's, to 45% of their starting temperature, and then to 300 K in a few ps. VASP, in r²SCAN+rVV10 without spin, then relaxed each glass's atoms and volume at 0 K. Springs kept the hot anions from pairing. So fast a quench leaves more disorder than a real glass has, and the composition may really crystallise or unmix.", "cells": 6, "density": {"method": "The volume that VASP's r²SCAN+rVV10 gave after the learned potential's quench.", "known_error": "It was 4% from the measured density (root mean square) in 45 oxide glasses and dense films.", "g_per_cm3": 5.8}, "thermal_conductivity": {"method": "Calculated by the harmonic theory of Allen and Feldman, in r²SCAN+rVV10 without spin, by our plane-wave PAW DFT code. That relaxed each cell's atoms again at its volume, to 0.003 eV/Å, and found its force constants by perturbation theory, at 500 eV and Γ. They were interpolated to 4×4×4 wavevectors, with the long-ranged forces of the Born charges. A mode's diffusivity sums its couplings to the others by the heat flux, and we gave that sum's delta function a Gaussian's standard deviation of 1.1 to 1.2 meV, which is four spacings of the lower half of the modes. The modes have Bose–Einstein statistics, and the structure is frozen at every temperature. Anharmonicity, the long free paths of sound waves, any electrons' heat and a film's interfaces are left out.", "known_error": "It usually reads low, and it failed its check on films. For about 55 bulk oxide glasses at room temperature, it gave a median 0.8 of the measured value, and 0.65 to 1.1 for eight in ten. About a quarter of those were measured as diffusivities, which we multiplied by our own heat capacities. For 19 oxide and nitride films the median was 0.8 too, but that range was 0.5 to 1.6, and it predicted the changes between one laboratory's films no better than assuming none. In–Zn and In–Ga–Zn oxides read 0.45 to 0.75, and no oxide of Hf or Zr could be checked. Other temperatures are nearly unchecked, and the cold values can be much lower still, as Si₃N₄'s was at 100 K.", "numerical_tests": "In tests on three to fourteen oxide cells each, other k-points, a higher cutoff or HSE06 moved the value at 300 K by under 2%. Twice the atoms moved Al₂O₃'s by 2%, and SiO₂'s by −1 ± 8%. VASP's force constants, with our own sum, agreed within 3% in two cells.", "cautions": ["Some of these results are doubtful; see the notes after them."], "at_300_k_w_per_m_k": 0.983, "its_standard_error_over_the_cells": 0.01, "by_cell_at_300_k_w_per_m_k": {"1": 0.969, "2": 1.03, "3": 0.96, "4": 1.01, "5": 0.951, "6": 0.981}, "thermal_diffusivity_at_300_k_mm2_per_s": 0.395, "by_temperature_w_per_m_k": {"100 K": 0.478, "150 K": 0.679, "200 K": 0.82, "250 K": 0.916, "300 K": 0.983, "400 K": 1.06, "500 K": 1.11, "600 K": 1.13}, "notes_on_the_results": {"cautions": ["In cell 4, the Bragg reflections are near or over our limit for a glass, so there may be some crystalline order.", "In cell 3, some interpolated modes away from Γ are imaginary, and are left out."]}}, "minimum_thermal_conductivity": {"method": "Cahill and Pohl's formula, for comparison, with the speeds of sound from Voigt's averages of VASP's r²SCAN+rVV10 elastic constants. For those a learned potential proposed how the ions follow a strain.", "known_error": "For about 75 oxides and nitrides, the value at 300 K was a median 1.0 times the measured one, and 0.7 to 1.6 for eight in ten. Such cells' Young's moduli average about a fifth under the measured ones, so the speeds are probably a tenth low.", "longitudinal_and_transverse_speeds_km_per_s": [5.78, 3.02], "at_300_k_w_per_m_k": 1.0, "at_high_temperature_w_per_m_k": 1.2}, "thermodynamics": {"method": "Our harmonic sums over the same r²SCAN+rVV10 modes of our DFT code, at constant volume.", "known_error": "They weren't checked against measurements. They leave out anharmonicity, expansion, the glass transition and the configurational entropy.", "heat_capacity_j_per_g_k": {"100 K": 0.169, "150 K": 0.264, "200 K": 0.338, "250 K": 0.391, "300 K": 0.429, "400 K": 0.477, "500 K": 0.503, "600 K": 0.519}, "vibrational_entropy_at_300_k_j_per_k_and_mole_of_atoms": 19.3, "zero_point_energy_mev_per_atom": 66.5}, "vibrations": {"method": "Our sums over the same harmonic r²SCAN+rVV10 modes and Allen–Feldman diffusivities of our DFT code, with the cells pooled. A participation ratio is 1 where all atoms share a mode's energy equally.", "known_error": "They weren't checked against measurements. In four cells of various glasses, VASP's wavenumbers agreed within about 5 cm⁻¹ (root mean square). So small a cell describes the lowest band poorly, and overstates a localised mode's participation ratio.", "columns": ["per cent of the modes", "their mean diffusivity in mm²/s", "per cent of the conductivity at 300 K", "their mean participation ratio at Γ", "per cent of the infrared intensity at Γ, by the Born charges of every cell"], "by_wavenumber_per_cm": {"0 to 50": [1.1, 1.27, 4.5, 0.16, 0.1], "50 to 100": [5.8, 0.618, 11.6, 0.27, 1.0], "100 to 150": [9.2, 0.488, 14.3, 0.3, 1.6], "150 to 200": [9.5, 0.465, 13.7, 0.36, 4.4], "200 to 250": [9.1, 0.419, 11.5, 0.41, 7.7], "250 to 300": [9.1, 0.364, 9.5, 0.44, 13.0], "300 to 350": [8.3, 0.323, 7.3, 0.43, 15.9], "350 to 400": [7.9, 0.325, 6.5, 0.4, 15.8], "400 to 450": [7.8, 0.323, 5.9, 0.38, 13.4], "450 to 500": [7.7, 0.301, 5.1, 0.35, 9.8], "500 to 550": [6.8, 0.287, 3.9, 0.32, 7.0], "550 to 600": [5.2, 0.258, 2.5, 0.29, 4.1], "600 to 650": [3.4, 0.22, 1.3, 0.27, 1.9], "650 to 700": [3.6, 0.251, 1.3, 0.28, 1.5], "700 to 750": [3.4, 0.207, 0.9, 0.2, 1.4], "750 to 800": [1.7, 0.133, 0.3, 0.1, 1.0], "800 to 850": [0.4, 0.085, 0.0, 0.05, 0.4]}}, "dielectric_response": {"method": "Perturbation theory in r²SCAN+rVV10 by our DFT code, on a shifted 2×2×2 mesh, with the ions' part from the harmonic modes at Γ. One soft mode can dominate that part in a cell, so these are medians over every cell.", "known_error": "These weren't themselves checked against measurements. In 356 oxide cells both constants were a median 2% above those of a method in VASP, whose static constant erred by about 25% against measured oxides. That one was 1.6 to 1.8 times too high for five of nine films with much La or Zr, and only 0.4 to 0.6 of the four highest measured constants, those of Nb₂O₅, SrTa₂O₆, LaLuO₃ and a bismuth borate.", "electronic_dielectric_constant": 4.52, "static_dielectric_constant": 23.5, "mean_born_charges_e": {"Hf": 4.94, "O": -2.54, "Y": 3.97, "Zr": 5.07}}, "notes_on_the_results": {"remarks": ["3 of the 6 melts showed Bragg peaks at first, and ended amorphous only when cooled again, faster."]}, "run_times": ["r²SCAN+rVV10 relaxation, perturbation theory with a field and Allen–Feldman sums in our DFT code, 6 runs (96 to 104 atoms): 498 to 702 s each on 16 vCPUs (AMD EPYC)."]}